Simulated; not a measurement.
{"formula": "VB2", "space_group": "P6/mmm", "property": "core-level shift in X-ray photoemission", "of": {"line": "V 2p", "reference": "vanadium, in space group 229"}, "method": {"name": "r²SCAN without spin–orbit coupling, with a core electron lifted to the Fermi level on one atom in a supercell of 81 atoms, and the valence electrons relaxed (ΔSCF). Our own script subtracts the reference crystal's result", "program": "VASP 6.6.1", "known_error": "In our tests on 43 lines of metals it missed the measured shifts by 0.3 eV on average, and Pd's and Pt's in intermetallics were about 0.6 too high."}, "notes": ["A positive shift is a higher binding energy than the reference's. The initial-state part is from the level's depth in the ground state, and the screening part is positive where the hole is screened less well than in the reference. Satellites, vibrations and surfaces are left out.", "The level's depth is from the crystal's own cell, and the screening part from two runs of the supercell with the same settings, with the hole and without. There the hole's atom is a species of its own, and the others may have softer PAW files.", "The reference was calculated at its measured structure."], "values": {"binding_energy_from_the_fermi_level_eV": 513.28, "binding_energy_shift_eV": 1.18, "initial_state_part_eV": 1.26, "screening_part_eV": -0.07, "counted_from": "the Fermi level", "reference_counted_from": "the Fermi level"}, "structure": {"cell": {"a": 2.986, "c": 3.013}, "sites": [["V", "1a", 0, 0, 0], ["B", "2d", "1/3", "2/3", 0.5]], "relaxed_in": "r²SCAN", "starting_structure": "a measured one from the Crystallography Open Database"}, "ground_state": {"method": "r²SCAN", "program": "our DFT code", "energy_above_hull_meV_per_atom": 0, "magnetic_order": "none"}, "run_times": {"this_property": ["VASP, r²SCAN ground state with its core levels, 2 runs: 14 s (1 atom, 25×25×25 k-mesh) and 38 s (3 atoms, 22×22×22 k-mesh) on 16 vCPUs.", "VASP, r²SCAN ΔSCF core-level binding energy from a ground state and a core-hole run, 2 runs (4×4×4 k-mesh): 2.9 min (27 atoms) and 19 min (81 atoms) on 16 vCPUs (AMD EPYC).", "Together these used 6.1 vCPU-hours.", "Its runs, timed or not, include those on its reference."]}}